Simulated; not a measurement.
{"formula": "IrPd4Pt4", "space_group": "I4/mmm", "property": "plasma frequency and Fermi velocity", "method": {"name": "r²SCAN", "program": "The DFT code and BoltzTraP2 26.3.1", "known_error": "In our tests on 28 metals, its plasma frequencies missed the measured ones by 13% in the median and were mostly too high, most of all in the magnets Fe and FeSn, at 1.7 and 2.6 times the measured."}, "notes": ["BoltzTraP2 interpolated the bands from 7017 irreducible k-points. The sums over the Fermi surface are at 300 K, without spin–orbit coupling. The plasma frequency is Drude's, unscreened. All electrons are taken to have one mean free path λ, which isn't calculated. Correlations that make electrons heavier are left out.", "These are the figures of the magnetic order that is given, and can change much with that order.", "The remaining notes are on the crystal's structure and ground state.", "The magnetic orders were compared without spin–orbit coupling, which is strong on Ir, and can change which is lowest.", "r²SCAN can give a metal moments that are too large, or that the real one lacks, and can choose the wrong order."], "structure": {"cell": {"a": 8.329, "c": 3.9}, "sites": [["Ir", "2a", 0, 0, 0], ["Pd", "8i", 0.3318, 0, 0], ["Pt", "8h", 0.3351, 0.3351, 0]], "relaxed_in": "r²SCAN", "starting_structure": "a calculated one from the Alexandria database"}, "values": {"plasma_frequency_eV": 5.94, "rms_fermi_velocity_1e5_m_per_s": 3.82, "resistivity_times_mean_free_path_1e-16_ohm_m2": 6.43, "lowest_plasma_frequency_eV": 5.83, "highest_plasma_frequency_eV": 6.16, "resistivity_times_mean_free_path_along_best_axis_1e-16_ohm_m2": 6.06, "resistivity_times_mean_free_path_along_worst_axis_1e-16_ohm_m2": 6.63, "spin_polarisation_of_current_percent": 9}, "ground_state": {"method": "r²SCAN", "program": "dft", "energy_above_hull_meV_per_atom": 66, "magnetic_order": "ferromagnetic"}, "notes_on_the_results": {"notes": ["The plasma frequency is 5.83 eV in the ab plane and 6.16 along c, with a root mean square of 5.94.", "The resistivity times λ is 6.63 × 10⁻¹⁶ Ω m² in the ab plane and 6.06 along c, with a harmonic mean of 6.43.", "The mean plasma frequency is 4.39 eV for the majority spin and 4.00 eV for the minority spin, which add in squares. In these sums the two spins have 0.41 and 0.98 states per eV and atom, with root-mean-square velocities of 5.19 and 3.07 × 10⁵ m/s. With one relaxation time, the current's spin polarisation is 9%, in favour of the majority spin.", "The remaining notes are on the crystal's structure and ground state.", "Spin–orbit coupling takes the ground state's largest spin moment from 0.71 to 0.32 μB."]}, "run_times": {"this_property": ["r²SCAN single point with band energies, 33 runs (9 atoms, 648 k-points, spin-polarised): from 10 s (bands at 78 k-points) to 71 s (bands at 320 k-points) on 16 vCPUs, summing to 13 min.", "BoltzTraP2, band interpolation and Boltzmann transport, 5 runs (9 atoms, 22 bands): from 26 s (78 irreducible k-points) to 73 s (2,418 irreducible k-points) on 4 vCPUs (Intel Xeon), summing to 3.3 min.", "BoltzTraP2, band interpolation and Boltzmann transport (9 atoms, 22 bands, 7,017 irreducible k-points): 4.1 min on 32 vCPUs (Intel Xeon).", "Together these used 6.0 vCPU-hours."]}}